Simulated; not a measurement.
{"formula": "Ag6CuS4", "space_group": "C2", "property": "Bader charges", "method": {"name": "r²SCAN, with Bader's analysis of the density", "program": "our DFT code", "known_error": "In our tests on over 100 crystals, our DFT code's and VASP's mean charges of an element differed by 0.01 e in the median, and by about 0.3 e at most, in perchlorates, where our DFT code's match a calculation with all the electrons."}, "notes": ["Sites are numbered by element in the order of the structure's list, and are given only where an element's atoms differ by 0.05 e or more.", "A Bader charge is not an oxidation state: in a salt it's usually smaller, and in an alloy it also counts how the atoms share the space.", "Our own script averages the atoms' charges, and gives any maximum of the density on a bond between two like atoms of a non-metal or metalloid to those atoms.", "Electrons between the atoms, as in an electride, count as an atom's unless the density has a maximum there."], "values": {"mean_charges_e": {"Ag": 0.4, "Cu": 0.53, "S": -0.73}, "charges_of_unlike_sites_e": {"Ag1": 0.39, "Ag2": 0.35, "Ag3": 0.4, "Ag4": 0.42}, "mean_basin_volumes_Å3": {"Ag": 18.5, "Cu": 11.0, "S": 21.1}}, "structure": {"cell": {"a": 13.014, "b": 6.499, "c": 5.228, "beta": 111.23}, "sites": [["Ag", "2a", 0, 0, 0], ["Ag", "2b", 0, 0.5659, 0.5], ["Ag", "4c", 0.1625, 0.9016, 0.5571], ["Ag", "4c", 0.1637, 0.2668, 0.8817], ["Cu", "2a", 0, 0.4569, 0], ["S", "4c", 0.1268, 0.7091, 0.9483], ["S", "4c", 0.1335, 0.2639, 0.3584]], "relaxed_in": "r²SCAN", "starting_structure": "a calculated one from the Alexandria database"}, "ground_state": {"method": "r²SCAN", "program": "our DFT code", "energy_above_hull_meV_per_atom": 81, "magnetic_order": "none"}, "run_times": {"this_property": ["Our DFT code, r²SCAN single point with Bader charges (11 atoms, 480 k-points): 31 s on 16 vCPUs (Intel Xeon)."]}}